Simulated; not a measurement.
{"title": "A matched pair for the selective deposition of W: WOCl₄, with aniline as the inhibitor, on TiN(100) and on Al₂O₃", "precursor": "WOCl₄ [tetrachlorooxotungsten]", "inhibitor": "aniline", "co-reactant": "H₂ [hydrogen]", "series": ["Selective deposition: each precursor, after aniline, on two surfaces. The first is bare TiN(100), and the second is amorphous Al₂O₃ with 7.2 OH per nm²"], "method": "Plane-wave PAW DFT, on periodic slabs. Learned potentials quenched any glass and proposed the poses and paths, and r²SCAN+rVV10 refined the lowest, so it gives the structures, bond lengths and charges. The other functionals' energies are single points on those structures, with hybrids only where the slab has a gap. A lower pose or path may exist, and only a few sorts of first reaction were searched. On a layer those were up to three sorts at what is left of the surface, and one attack on the inhibitor.", "known_errors": "Such calculations failed our test of whether they predict a measured selectivity. A kinetic rule, which we fixed beforehand, turned their energies into a call of growth on one surface, on the other, or with no selectivity. It was right for 22 of 50 published cases (44%), where always saying “no selectivity” is right for 25. Of the 25 selective cases it got 6 and had 3 backwards, and it called 9 of the other 25 selective. Where all the functionals agreed it was right for 19 of 38. On 24 further cases it got 11, as does that same guess. This tests the slabs, the energies and that rule together, and says nothing of any one energy's accuracy. The simpler comparisons of rates that are given here weren't tested themselves, and neither they nor the methods' agreement should be read as a forecast of whether or where a film grows. Each surface is one small, ideal patch, which is taken to stay as it is. A rate is that of the most reactive site that was found, however scarce, so a face with few such sites can seem as reactive as one with many. Steps, grain boundaries, dirt, later reactions, the precursor's decomposition in the gas and the growth of nuclei are left out, so a ratio of first steps' rates isn't a film's selectivity. This method's transition states missed our check against measurements: r²SCAN+rVV10 put 18 of 19, mostly of small molecules on silicon and metals, lower against the gas than experiments do, and was off by 0.38 eV on average (76% of their mean size, or 3.7 decades in a rate at 250 °C), and rev-vdW-DF2 by 0.30 eV (59%). A second check judged r²SCAN+rVV10's mean errors by pass marks that we fixed beforehand. Its measurements are mostly of small molecules, and its desorptions mostly of weakly bound ones, near 200 K. The 55 free-energy barriers to desorption from metals were 22% off, mostly too high, which passes, but is no better than guessing one value for all (rev-vdW-DF2 was 30% off, mostly too low, and misses). Without Au and Ag r²SCAN+rVV10's error is 32%, which would miss. The 31 on bare oxides and graphite were 18% off, which passes (rev-vdW-DF2 was 29% off, and misses). The 20 prefactors of desorption were 1.5 decades off, mostly too high, which only just passes, but is no better than guessing one value for all. The 16 free-energy barriers to a first reaction on metals were 26% off, mostly too low, which misses (rev-vdW-DF2 was 26% off, mostly too low, and misses). The 14 free-energy barriers to a layer's decomposition on metals were 51% off, mostly too high, which misses, and is no better than guessing one value for all (rev-vdW-DF2 was 50% off, and misses). The worst was four times too high, in a perfect layer that left its fragments no free site, and 3 more layers gave no value. The 10 chances that a precursor reacts at a collision were 4.2 decades off, too high in 8, which misses, and is no better than guessing one value for all (rev-vdW-DF2 was 4.0 decades off, too high in 8, and misses). About half of those references are our estimates from the dose that saturates a face, whereas the calculation is for its best site. The 12 chances that H₂ or CH₄ reacts at a collision with a metal were 1.6 decades off, too high in 12, which passes (rev-vdW-DF2 was 1.0 decades off, too high in 10, and passes). The 43 full layers' densities were 27% off, which misses. On metals the outcome was right for 42 of 43 molecules that react on heating, and 18 of 27 that leave whole, which misses. Another 5 of its slowest cases hadn't ended. No rate was checked for a precursor of Mo, Ru or Hf, on a native oxide, or for any precursor on a layer. The Al₂O₃ slab isn't in its lowest form. The values here count from the slab as it was prepared, unless they say otherwise.", "definitions": "Energies are electronic ones, in eV, with no zero-point term. A binding energy, a top and a reaction energy count from the surface and the molecule apart, and are negative where they lie lower. A reaction's top is its highest saddle, or what stands in for one, and its products may lie higher still. Its barrier is that top above the whole molecule's bound state, as it's given. No barrier was searched between that state and the gas or a path's start, so the desorption barrier is taken as the binding's size. A reaction's values are those of the site where its path was followed, and its product may lie lower at another. A table of the fastest reaction's rates takes each method's own fastest at each temperature. But on a layer each reaction's way in from the gas was followed too, and gives the top where it's the harder step. A layer's loss counts from the intact layer, with any co-reactant apart. It's that of one of the better-held molecules, so a weaker one may go sooner, and the last ones later. A method that has no value for it is given r²SCAN+rVV10's in the fates. Those and the uptakes are a freshly dosed layer's, before any co-reactant. A star marks what is bound to the surface, and ·H a molecule or ligand that has taken up a hydrogen.", "rates": {"about": "Rates are by transition-state theory, from each named method's energies on r²SCAN+rVV10's structures, with a value for each temperature. The spread is the range of the methods' logarithms. rev-vdW-DF2 and optB88-vdW are close kin, so their agreement shows little. Gases are ideal, with their translation, rigid rotation, symmetry number and spin. Calculated vibrations are r²SCAN+rVV10's harmonic ones, of the whole molecule and of the surface's light atoms that it engages. A small imaginary one counts as real, and any under 50 cm⁻¹ is raised to that. Vibrations from the clean face are r²SCAN+rVV10's harmonic ones for the same sort of state without the inhibitor, so they leave out any entropy that crowding takes. Estimated vibrations come from a rule of ours, which turns a gas's rigid motions into soft vibrations and is fitted to calculated ones, so their prefactors are only typical ones. On 919 calculated states, most of them outside that fit, it misses the free energy's thermal part by 12% on average (about 13-fold in a rate at 280 °C), and by far more with bulky ligands, so it's shifted to match a like calculated state where there is one. Every site is taken to cover 0.2 nm², to match the calculated one, to ignore its neighbours and to trap each molecule that strikes it while it's empty. Desorption follows from that by detailed balance. “At once” marks a constant over kT/h, about 10¹³ s⁻¹, where this theory fails and no spread is given. A reaction's rate is how fast an unreacted site is converted for good, if that were its only reaction. A product can fall back until its by-product leaves, or until a further step uses it up, which is assumed to take a second. Only the time that a site spends unreacted is counted, so a rate can exceed that step's. A layer's group that leaves as a molecule counts as lost only once it's in the gas. An H atom that splits off an arriving molecule on a metal is assumed not to return. The rate includes the wait for a molecule, so it can't exceed the collisions, and methods that all reach that limit may still differ on the barrier. Tunnelling, other conformers and a weakly bound molecule's free gliding are left out, so the spread isn't the whole error. These are single steps on an ideal face, and not rates of growth.", "celsius": [250, 400, 550], "pressures_Pa": {"precursor": 10, "inhibitor": 100, "co-reactant": 100}}, "surfaces": {"TiN(100)": {"is": "bare TiN(100)", "work_function_eV": {"r²SCAN+rVV10": 2.79}}, "Al₂O₃": {"is": "amorphous Al₂O₃ with 7.2 OH per nm²", "note": "This is one patch of 1.1 nm² of one glass, whose sites differ from each other and from other patches'.", "slab's_band_edges_from_the_vacuum_eV": {"r²SCAN+rVV10": {"highest_filled": -6.72, "lowest_empty": -2.14}, "HSE06-D3(BJ)": {"highest_filled": -7.6, "lowest_empty": -1.92}}}}, "precursor_on_the_clean_surfaces": {"TiN(100)": {"whole_molecule": {"held_by": "1 bond between its O and the face's Ti, 1 bond between its W and the face's N and 3 bonds between its Cl and the face's Ti", "shortest_distances_Å": {"its O to the face's Ti": 2.01, "its W to the face's N": 2.14, "its Cl to the face's Ti": 2.42}, "its_most_stretched_bond": "W–Cl, by 12%", "bader_charge_of_the_bound_molecule_e": -1.3, "binding_energy_eV": {"r²SCAN+rVV10": -5.09, "rev-vdW-DF2": -4.44, "optB88-vdW": -4.62, "spread": "0.65 eV (13%)"}, "vibrations": "calculated", "desorption": {"log10_prefactor_per_second_at_400_C": 18.3, "log10_rate_constant_per_second": {"r²SCAN+rVV10": [-29.5, -18.8, -12.1], "rev-vdW-DF2": [-23.2, -13.9, -8.1], "optB88-vdW": [-24.9, -15.3, -9.2], "spread": [6.3, 4.9, 4.0]}}}, "fastest_reaction_by_r²SCAN+rVV10_at_400_C": {"equation": "WOCl₄ → WOCl₃* + Cl*", "doubts": ["Some of these results are doubtful; see the notes after them."], "sort": "scission of its W–Cl bond", "lengths_at_its_top_Å": {"W–Cl, parting": 3.51}, "bader_charge_of_the_gas's_atoms_at_its_end_e": -1.72, "reaction_energy_eV": {"r²SCAN+rVV10": -5.16, "rev-vdW-DF2": -4.43, "optB88-vdW": -4.66, "spread": "0.73 eV (14%)"}, "vibrations": "calculated", "log10_prefactor_per_second_at_400_C": 12.8, "notes_on_the_results": {"doubts": ["By r²SCAN+rVV10 at 400 °C its product mostly falls back, so its rate rests on the assumed further step, and would be higher if that is quicker."]}}}, "Al₂O₃": {"cell": "1.11 nm², 111 atoms before the gas, 1×1 k-points and 540 eV", "doubts": ["Some of these results are doubtful; see the notes after them."], "whole_molecule": {"held_by": "1 bond between its W and the face's O, 2 hydrogen bonds between its Cl and the face's H and 1 hydrogen bond between its O and the face's H", "shortest_distances_Å": {"its W to the face's O": 2.02, "its Cl to the face's H": 2.09, "its O to the face's H": 2.17}, "its_most_stretched_bond": "W–Cl, by 12%", "bader_charge_of_the_bound_molecule_e": -0.21, "binding_energy_eV": {"r²SCAN+rVV10": -1.79, "rev-vdW-DF2": -1.46, "optB88-vdW": -1.69, "HSE06-D3(BJ)": -1.96, "ωB97M-V": -1.88, "spread": "0.50 eV (28%)"}, "vibrations": "calculated", "desorption": {"log10_prefactor_per_second_at_400_C": 17.8, "log10_rate_constant_per_second": {"r²SCAN+rVV10": [2.3, 5.7, 7.9], "rev-vdW-DF2": [5.4, 8.2, 9.9], "optB88-vdW": [3.2, 6.5, 8.5], "HSE06-D3(BJ)": [0.6, 6.9], "ωB97M-V": [1.3, 5.0, 7.3]}}}, "fastest_reaction_by_r²SCAN+rVV10_at_400_C": {"equation": "O–H* + WOCl₄ → O–WOCl₃* + HCl", "sort": "exchange of its Cl with the face's O–H", "lengths_at_its_top_Å": {"O–H, parting": 1.26, "H–Cl, forming": 1.52, "W–O, forming": 1.88}, "reaction_energy_with_the_by_product_in_the_gas_eV": {"r²SCAN+rVV10": -1.25, "rev-vdW-DF2": -1.05, "optB88-vdW": -1.2, "HSE06-D3(BJ)": -1.44, "ωB97M-V": -1.41, "spread": "0.39 eV (31%)"}, "desorption_barrier_of_the_by_product_eV": {"r²SCAN+rVV10": 0.52, "rev-vdW-DF2": 0.43, "optB88-vdW": 0.53, "HSE06-D3(BJ)": 0.53, "ωB97M-V": 0.55, "spread": "0.12 eV (23%)"}, "vibrations": "calculated", "log10_prefactor_per_second_at_400_C": 13.4}, "other_reactions": [{"equation": "WOCl₄ → WOCl₃* + Cl*, with one of the face's O pulled off it and onto the W in the product's settled form", "doubts": ["Some of these results are doubtful; see the notes after them."], "r²SCAN+rVV10": {"reaction_energy_eV": -2.26}, "notes_on_the_results": {"doubts": ["At 400 °C its product mostly falls back.", "Its reaction energy is that of a lower form of the product, to which no way was calculated."]}}], "notes_on_the_results": {"doubts": ["One of the face's protons moved to, or well towards, another atom under the bound molecule. The binding includes that, and no barrier to it was searched for."]}}}, "inhibitor_on_the_clean_surfaces": {"TiN(100)": {"whole_molecule": {"held_by": "1 bond between its N and the face's Ti", "shortest_distances_Å": {"its N to the face's Ti": 2.37}, "bader_charge_of_the_bound_molecule_e": -0.05, "binding_energy_eV": {"r²SCAN+rVV10": -1.35, "rev-vdW-DF2": -1.16, "optB88-vdW": -1.31, "spread": "0.19 eV (14%)"}, "vibrations": "calculated", "desorption": {"log10_prefactor_per_second_at_400_C": 17.4, "log10_rate_constant_per_second": {"r²SCAN+rVV10": [5.7, 8.3, 9.9], "rev-vdW-DF2": [7.5, 9.7, 11.1], "optB88-vdW": [6.0, 8.6, 10.2], "spread": [1.8, 1.4, 1.2]}}}, "fastest_reaction_by_r²SCAN+rVV10_at_400_C": {"equation": "aniline → NHPh* + H*, by N–H scission, with the H going to the face's N", "doubts": ["Some of these results are doubtful; see the notes after them."], "sort": "scission of its N–H bond at the face's N", "lengths_at_its_top_Å": {"N–H, parting": 1.37, "H–N, forming": 1.25}, "bader_charge_of_the_gas's_atoms_at_its_end_e": -0.31, "reaction_energy_eV": {"r²SCAN+rVV10": -0.71, "rev-vdW-DF2": -0.42, "optB88-vdW": -0.57, "spread": "0.29 eV (41%)"}, "vibrations": "calculated and estimated", "log10_prefactor_per_second_at_400_C": 12.8, "notes_on_the_results": {"doubts": ["By r²SCAN+rVV10 at 400 °C its H could return within a second, so its rate holds only if that H is carried off."]}}, "other_reactions": [{"equation": "aniline → C₆H₆N* + H*, by C–H scission, on the face's metal atoms", "doubts": ["Some of these results are doubtful; see the notes after them."], "r²SCAN+rVV10": {"reaction_energy_eV": -0.55}, "notes_on_the_results": {"doubts": ["Its reaction energy is that of a lower form of the product, to which no way was calculated."]}}, {"equation": "aniline → C₆H₆N* + H*, by C–H scission, with the H going to the face's N", "r²SCAN+rVV10": {"reaction_energy_eV": -0.03}, "notes_on_the_results": {"doubts": ["At 400 °C its product mostly falls back."]}}]}, "Al₂O₃": {"cell": "1.11 nm², 111 atoms before the gas, 1×1 k-points and 540 eV", "whole_molecule": {"held_by": "1 bond between its N and the face's Al", "shortest_distances_Å": {"its N to the face's Al": 2.1}, "its_most_stretched_bond": "N–C, by 3%", "bader_charge_of_the_bound_molecule_e": 0.04, "binding_energy_eV": {"r²SCAN+rVV10": -1.44, "rev-vdW-DF2": -1.32, "optB88-vdW": -1.52, "HSE06-D3(BJ)": -1.51, "ωB97M-V": -1.55, "spread": "0.23 eV (16%)"}, "vibrations": "calculated", "desorption": {"log10_prefactor_per_second_at_400_C": 17.8, "log10_rate_constant_per_second": {"r²SCAN+rVV10": [5.4, 8.2, 10.0], "rev-vdW-DF2": [6.6, 9.1, 10.7], "optB88-vdW": [4.7, 7.6, 9.5], "HSE06-D3(BJ)": [4.8, 7.7, 9.6], "ωB97M-V": [7.5, 9.3]}}}, "fastest_reaction_by_r²SCAN+rVV10_at_400_C": {"equation": "OH* + aniline → NHPh* + H₂O", "sort": "condensation of its N–H with the face's O–H group", "lengths_at_its_top_Å": {"N–H, parting": 1.31, "H–O, forming": 1.21, "Al–N, forming": 1.96}, "reaction_energy_with_the_by_product_in_the_gas_eV": {"r²SCAN+rVV10": 0.28, "rev-vdW-DF2": 0.31, "optB88-vdW": 0.21, "HSE06-D3(BJ)": 0.16, "ωB97M-V": 0.24, "spread": "0.15 eV (54%)"}, "the_same_with_the_product_settled_to_a_lower_form_which_the_rates_do_not_use_eV": {"r²SCAN+rVV10": 0.14, "rev-vdW-DF2": 0.18, "optB88-vdW": 0.05, "HSE06-D3(BJ)": -0.06, "ωB97M-V": 0.05, "spread": "0.24 eV (171%)"}, "desorption_barrier_of_the_by_product_eV": {"r²SCAN+rVV10": 0.61, "rev-vdW-DF2": 0.57, "optB88-vdW": 0.6, "HSE06-D3(BJ)": 0.6, "ωB97M-V": 0.57, "spread": "0.04 eV (7%)"}, "vibrations": "calculated", "log10_prefactor_per_second_at_400_C": 12.6}, "other_reactions": [{"equation": "aniline → NHPh* + H*, by N–H scission", "r²SCAN+rVV10": {"reaction_energy_eV": -0.71}, "notes_on_the_results": {"doubts": ["At 400 °C its product mostly falls back."]}}]}}, "inhibitor_layers": {"TiN(100)": {"form": "a layer of C₆H₆N from aniline, held by N–Ti bonds (aniline → C₆H₆N* + ½ H₂)", "doubts": ["Some of these results are doubtful; see the notes after them."], "molecules_in_the_cell": 8, "height_Å": 6.5, "bonds_to_the_face": {"N–Ti": {"for_each_molecule": 1.0, "mean_Å": 1.97}}, "share_of_the_face_hidden_from_above": 0.92, "widest_opening_from_above_Å": 0.9, "widest_opening_with_one_missing_Å": 2.0, "energy_of_adding_the_first_eV": {"r²SCAN+rVV10": -1.27, "rev-vdW-DF2": -0.99, "optB88-vdW": -1.19, "spread": "0.28 eV (22%)"}, "loss_by_H₂": {"equation": "C₆H₆N* + H₂ → aniline + H*", "note": "In r²SCAN+rVV10 its top is crossed far faster than this, and the rate is set by the escape of what leaves.", "reaction_energy_with_the_by_product_adsorbed_eV": {"r²SCAN+rVV10": -0.02, "rev-vdW-DF2": 0.06, "optB88-vdW": 0.09, "spread": "0.11 eV"}, "reaction_energy_with_the_by_product_in_the_gas_eV": {"r²SCAN+rVV10": 1.66, "optB88-vdW": 1.86}, "vibrations": "calculated", "log10_rate_per_molecule_per_second": {"r²SCAN+rVV10": [-7.4], "rev-vdW-DF2": [-6.9, -3.4, -1.2], "optB88-vdW": [-9.4, -5.4, -2.8]}}, "notes_on_the_results": {"doubts": ["The program warned of the cell with 4 molecules (density in vacuum).", "The program warned of the cell with 5 molecules (density in vacuum).", "The program warned of the cell with 6 molecules (density in vacuum).", "The program warned of the cell with 7 molecules (density in vacuum).", "The program warned of the cell with 8 molecules (density in vacuum).", "The program warned of the cell with 9 molecules (density in vacuum).", "The program warned of the layer with a hole (density in vacuum)."]}}, "Al₂O₃": {"form": "a layer of C₆H₆N from aniline, held by N–Al bonds, in place of some of the face's OH (aniline + OH* → C₆H₆N* + H₂O)", "molecules_in_the_cell": 5, "bonds_to_the_face": {"N–Al": {"for_each_molecule": 1.4, "mean_Å": 1.93}}, "hydrogen_bonds": {"the face's O–H to its N": {"for_each_molecule": 0.4, "mean_Å": 2.1}}, "share_of_the_face_hidden_from_above": 0.94, "widest_opening_from_above_Å": 1.5, "widest_opening_with_one_missing_Å": 2.7, "face's_protons_left_in_the_cell": {"O–H": 3}, "energy_of_adding_the_first_eV": {"r²SCAN+rVV10": 0.14, "rev-vdW-DF2": 0.19, "optB88-vdW": 0.05, "HSE06-D3(BJ)": -0.06, "ωB97M-V": 0.06, "spread": "0.25 eV (179%)"}, "loss_by_heat": {"equation": "C₆H₆N* + H* → aniline", "doubts": ["Some of these results are doubtful; see the notes after them."], "note": "In r²SCAN+rVV10 its top is crossed far faster than this, and the rate is set by the escape of what leaves.", "reaction_energy_with_the_by_product_adsorbed_eV": {"r²SCAN+rVV10": -0.53, "rev-vdW-DF2": -0.49, "optB88-vdW": -0.52, "HSE06-D3(BJ)": -0.57, "ωB97M-V": -0.64, "spread": "0.15 eV (28%)"}, "reaction_energy_with_the_by_product_in_the_gas_eV": {"r²SCAN+rVV10": 1.11, "rev-vdW-DF2": 1.03, "optB88-vdW": 1.32, "HSE06-D3(BJ)": 1.11, "ωB97M-V": 1.23, "spread": "0.29 eV (26%)"}, "vibrations": "calculated", "log10_rate_per_molecule_per_second": {"r²SCAN+rVV10": [4.2, 7.5, 9.5], "rev-vdW-DF2": [5.4, 8.4, 10.2], "optB88-vdW": [6.0, 8.3], "HSE06-D3(BJ)": [3.9, 7.2, 9.2], "ωB97M-V": [2.1, 5.8, 8.1]}, "notes_on_the_results": {"doubts": ["The layer is crowded, in that its weakest molecule gains 0.3 eV less than a lone one in r²SCAN+rVV10. Any one molecule's loss can relieve that, so a fast loss may only thin the layer."]}}, "loss_by_H₂": {"equation": "C₆H₆N* + H₂ → aniline + H*", "doubts": ["Some of these results are doubtful; see the notes after them."], "reaction_energy_with_the_by_product_in_the_gas_eV": {"r²SCAN+rVV10": 1.55, "rev-vdW-DF2": 1.4, "optB88-vdW": 1.68, "HSE06-D3(BJ)": 1.52, "ωB97M-V": 1.68, "spread": "0.28 eV (18%)"}, "vibrations": "calculated", "log10_rate_per_molecule_per_second": {"r²SCAN+rVV10": [-12.8, -9.1, -6.8], "rev-vdW-DF2": [-12.7, -9.0, -6.7], "optB88-vdW": [-12.9, -9.2, -6.8], "HSE06-D3(BJ)": [-13.0, -9.3, -6.9], "ωB97M-V": [-14.3, -10.2, -7.7], "spread": [1.2, 1.0]}, "notes_on_the_results": {"doubts": ["The layer is crowded, in that its weakest molecule gains 0.3 eV less than a lone one in r²SCAN+rVV10. Any one molecule's loss can relieve that, so a fast loss may only thin the layer."]}}, "notes_on_the_results": {"doubts": ["At 200 °C, with the inhibitor at 100 Pa and what it gives off at 0.1 Pa, this layer's free energy is about 1.2 eV a cell above that of the clean face, by r²SCAN+rVV10 and a lone molecule's thermal terms. So it would fill only with more of the inhibitor, or less of that gas."]}}}, "precursor_on_a_full_layer": {"TiN(100)": {"doubts": ["Some of these results are doubtful; see the notes after them."], "not_searched": ["The products of scission of its W–Cl bond didn't keep their bonds as DFT relaxed them."], "whole_molecule": {"held_by": "the charge that it has traded with the surface, with no bond or hydrogen bond, going by distances", "shortest_distances_Å": {"its W to an inhibitor's H": 3.14}, "height_of_its_W_above_the_undisturbed_layer's_highest_heavy_atom_Å": 2.7, "bader_charge_of_the_bound_molecule_e": -0.58, "binding_energy_eV": {"r²SCAN+rVV10": -0.97, "rev-vdW-DF2": -0.79, "optB88-vdW": -1.01, "spread": "0.22 eV (23%)"}, "vibrations": "estimated", "desorption": {"log10_prefactor_per_second_at_400_C": 16.7, "log10_rate_constant_per_second": {"r²SCAN+rVV10": [8.7, 10.5, 11.6], "rev-vdW-DF2": [10.5, 11.9, 12.8], "optB88-vdW": [8.3, 10.2, 11.4], "spread": [2.2, 1.7, 1.4]}}}, "notes_on_the_results": {"doubts": ["The bound precursor is partly or wholly an ion, with no bond to the face or the layer. Such ions repel, so this binding holds only for about one to a cell, and doesn't show that they would fill the sites. No hybrid checked that transfer of charge, which semilocal functionals tend to overstate."]}}, "Al₂O₃": {"note": "These take the layer as given, though r²SCAN+rVV10 doesn't show it to stay at 250 or 400 or 550 °C.", "cell": "1.11 nm², with 166 atoms in the slab and its layer, 1×1 k-points and a cutoff of 540 eV", "doubts": ["Some of these results are doubtful; see the notes after them."], "whole_molecule": {"held_by": "no bond or hydrogen bond, going by distances", "shortest_distances_Å": {"its Cl to an inhibitor's H": 2.84}, "height_of_its_W_above_the_undisturbed_layer's_highest_heavy_atom_Å": 2.1, "bader_charge_of_the_bound_molecule_e": -0.28, "binding_energy_eV": {"r²SCAN+rVV10": -0.52, "rev-vdW-DF2": -0.47, "optB88-vdW": -0.68, "HSE06-D3(BJ)": -0.55, "spread": "0.21 eV (40%)"}, "vibrations": "estimated", "desorption": {"log10_rate_constant_per_second": {"r²SCAN+rVV10": ["at once", "at once", "at once"], "rev-vdW-DF2": ["at once", "at once", "at once"], "optB88-vdW": [11.5, 12.7, "at once"], "HSE06-D3(BJ)": [12.8, "at once", "at once"]}}}, "notes_on_the_results": {"doubts": ["D3's coefficients for W switch near these structures, by a step of about 0.12 eV for each such atom, so HSE06-D3(BJ)'s values are less sure."]}}}, "precursor_on_a_layer_with_one_molecule_missing": {"TiN(100)": {"not_searched": ["The products of scission of its W–Cl bond didn't keep their bonds as DFT relaxed them."], "whole_molecule": {"held_by": "bonding of its O to the face's Ti, bonding of its W to the face's N, bonding of its Cl to the face's Ti and hydrogen bonding of its Cl to an inhibitor's H", "shortest_distances_Å": {"its W to the face's N": 2.11, "its O to the face's Ti": 1.99}, "bader_charge_of_the_bound_molecule_e": -1.33, "binding_energy_eV": {"r²SCAN+rVV10": -3.56, "rev-vdW-DF2": -3.03, "optB88-vdW": -3.31, "spread": "0.53 eV (15%)"}, "vibrations": "estimated", "desorption": {"log10_prefactor_per_second_at_400_C": 18.8, "log10_rate_constant_per_second": {"r²SCAN+rVV10": [-14.8, -7.3, -2.6], "rev-vdW-DF2": [-9.7, -3.3, 0.7], "optB88-vdW": [-12.4, -5.4, -1.0], "spread": [4.0, 3.3]}}}, "fastest_reaction_by_r²SCAN+rVV10_at_400_C": {"equation": "[C₆H₅N]H* + WOCl₄ → [C₆H₅N]WOCl₃* + HCl, where the inhibitor's group is in square brackets", "doubts": ["Some of these results are doubtful; see the notes after them."], "sort": "an attack at the inhibitor's own N–H", "reaction_energy_with_the_by_product_in_the_gas_eV": {"r²SCAN+rVV10": -2.58, "rev-vdW-DF2": -2.18}, "vibrations": "estimated", "notes_on_the_results": {"doubts": ["No barrier was found on the path to its product, so its rate is an upper limit.", "That nothing hinders its way from the gas is the learned potential's finding alone.", "In the learned potential its products didn't keep the equation's bonds while they lay together on the surface, so only their energy apart is given."]}}}, "Al₂O₃": {"note": "These take the layer as given, though r²SCAN+rVV10 doesn't show it to stay at 250 or 400 or 550 °C.", "cell": "1.11 nm², with 155 atoms in the slab and its layer, 1×1 k-points and a cutoff of 540 eV", "doubts": ["Some of these results are doubtful; see the notes after them."], "whole_molecule": {"held_by": "bonding of its Cl to the face's Al and hydrogen bonding of its O to an inhibitor's H", "shortest_distances_Å": {"its O to an inhibitor's H": 2.12, "its Cl to the face's Al": 2.59}, "height_of_its_W_above_the_undisturbed_layer's_highest_heavy_atom_Å": -0.8, "bader_charge_of_the_bound_molecule_e": -0.49, "binding_energy_eV": {"r²SCAN+rVV10": -0.75, "rev-vdW-DF2": -0.59, "optB88-vdW": -0.91, "HSE06-D3(BJ)": -0.75, "spread": "0.32 eV (43%)"}, "vibrations": "estimated", "desorption": {"log10_prefactor_per_second_at_400_C": 17.6, "log10_rate_constant_per_second": {"r²SCAN+rVV10": [10.9, 12.4, "at once"], "rev-vdW-DF2": [12.4, "at once", "at once"], "optB88-vdW": [9.4, 11.2, 12.4], "HSE06-D3(BJ)": [10.9, 12.4, "at once"], "spread": [3.0, null, null]}}}, "notes_on_the_results": {"doubts": ["D3's coefficients for W switch near these structures, by a step of about 0.11 eV for each such atom, so HSE06-D3(BJ)'s values are less sure."]}}}, "comparison": {"about": "These are calculated steps on ideal slabs, and no forecast of whether or where a film grows, even where the methods agree. A rule that we built on such steps called 22 of 50 published cases of selective deposition rightly (44%), where always saying “no selectivity” gets 25. What follows comes from the same states as the rates above. The precursor's uptake is how often an empty site gains it for at least a second. Where the bound molecule stays that long, every collision is assumed to count, less any that a calculated saddle before that state turns back. Otherwise it's the collisions times the chance of its likeliest reaction that leaves its central atom there. It has a range where a product can fall back or carry that atom off, or where the whole molecule, if it ignored its neighbours, would fill most sites but leaves within a second, as the further step that uses that state up takes a second or no time. Where r²SCAN+rVV10 has a by-product leave within that second, its calculated exit is the further step, and gives no range. By our own criterion the inhibitor stays where a lone molecule takes the layer's form within 100 s at 100 Pa, and then can't return to the gas within a second. A form that loses an H to a metal, or an acidic one to a bare metallic nitride's N or a metal's adsorbed O (whose hop to the metal is assumed), stays instead unless it's over 0.2 eV uphill in free energy, with that H adsorbed or gone as H₂ at 0.1 Pa, and always where we lack the H's energy. The layer is then taken to be complete, unless heat removes one of its molecules, or takes one over the top of a scission on a metal (other than a β hydrogen's), within a second, which may only thin it, and the precursor then has no rate. Nor has it where a form that wouldn't last crosses such a top, or loses one of two fragments other than H, sooner than it returns to the gas. Otherwise, where no form stays the surface is taken to be clean, though a few molecules may still break there, and where only another form does, whose layer wasn't calculated, the precursor has no rate. A layer is full by our own cut-off on what a further molecule gains, and a missing molecule's site is as it was before the inhibitor came. Further bonds, cross-links and reactions of a molecule's leftover ligands are left out, and only a few sorts of loss were searched. A form that has given off a by-product is assumed not to return, though on a hydroxylated oxide it might, by taking a neighbouring OH's proton.", "the_inhibitor's_fate": {"TiN(100)": {"note": "These leave out its decomposition, which has no calculated rate.", "r²SCAN+rVV10": ["stays unless it decomposes", "stays unless it decomposes", "stays unless it decomposes"], "rev-vdW-DF2": ["stays unless it decomposes", "stays unless it decomposes", "stays but may not fill its layer"], "optB88-vdW": ["stays unless it decomposes", "stays unless it decomposes", "stays unless it decomposes"]}, "Al₂O₃": {"r²SCAN+rVV10": ["thins or decomposes", "thins or decomposes", "thins or decomposes"], "rev-vdW-DF2": ["reacts too slowly to stay", "thins or decomposes", "thins or decomposes"], "optB88-vdW": ["thins or decomposes", "thins or decomposes", "thins or decomposes"], "HSE06-D3(BJ)": ["thins or decomposes", "thins or decomposes", "thins or decomposes"], "ωB97M-V": ["reacts too slowly to stay", "thins or decomposes", "thins or decomposes"]}}, "log10_of_the_precursor's_uptake_on_TiN(100)_over_that_on_Al₂O₃": {"without the inhibitor": {"r²SCAN+rVV10": [0.0, 0.0, 0.0], "rev-vdW-DF2": [0.0, 0.0, 0.0], "optB88-vdW": [0.0, 0.0, 0.0], "spread": [0.0, 0.0, 0.0]}}, "at_400_C": {"the inhibitor": "By r²SCAN+rVV10, on TiN(100) the inhibitor stays unless it decomposes, and on Al₂O₃ it thins or decomposes. On TiN(100) the layer's form lasts only if the H that it loses is carried off. On TiN(100) no rate is given for the layer's loss by heat. On Al₂O₃ heat removes a better-held molecule of the layer in about 10^-7 s (C₆H₆N* + H* → aniline, +1.1 eV). What that leaves can differ from the calculated gap.", "without the inhibitor": "By r²SCAN+rVV10, on TiN(100) the precursor binds by 5.1 eV and stays, and is assumed to be taken up at every collision, which is an upper limit, as any barrier on its way in is left out. On Al₂O₃ the precursor is taken up by reacting (O–H* + WOCl₄ → O–WOCl₃* + HCl), at about 10^4 s⁻¹. Its calculated uptake is within tenfold on the two by all 3 methods. It's over 1 s⁻¹ on both by all 3 methods."}}, "run_times": {"about": "Measured hours of all the calculations that this pair draws on, most of which other records share. A card is a GPU.", "programs": ["dft", "dft", "PET-MAD-S 1.6.0", "dft-python", "simple-dftd3 1.7"], "r²SCAN+rVV10": {"core_hours": 1467.16}, "rev-vdW-DF2": {"core_hours": 182.03}, "optB88-vdW": {"core_hours": 186.49}, "HSE06-D3(BJ)": {"core_hours": 54.17, "card_hours": 0.12}, "ωB97M-V": {"core_hours": 53.99, "card_hours": 0.18}, "searches, and other runs": {"core_hours": 965.96, "card_hours": 0.34}}}